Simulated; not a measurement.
{"formula": "LuBiSe3", "space_group": "R3m", "property": "effective masses", "method": {"name": "r²SCAN+rVV10 without spin–orbit coupling or phonons, as the bare bands' conductivity masses, averaged over each edge's carriers at 300 K", "program": "The DFT code and BoltzTraP2 26.3.1", "known_error": "In our tests on two lead chalcogenides, of whose gaps spin–orbit coupling takes much, masses without it were about four times the measured ones or more."}, "notes": ["A carrier's mass is the harmonic mean over directions.", "The distance to the next band is the least at one k-point, among the states within 0.1 eV of the edge.", "Coordinates of k are in the reciprocal axes of the conventional cell.", "The remaining notes are on the crystal's structure and ground state.", "The ground state's two gaps alone don't show whether spin–orbit coupling has inverted the bands.", "Without spin–orbit coupling, the gap in r²SCAN+rVV10 of a compound of Pb, Bi or Po can be far wider than the real one, as it is in PbTe and Bi₂Te₃.", "With spin–orbit coupling a gap in r²SCAN+rVV10 is usually too narrow, unless the bands are inverted, so it needn't be nearer the real one than the gap without."], "caution": "Some of these results are doubtful; see the notes after them.", "structure": {"cell": {"a": 4.065, "c": 29.01}, "sites": [["Lu", "3a", 0, 0, 0], ["Bi", "3a", 0, 0, 0.2016], ["Se", "3a", 0, 0, 0.3805], ["Se", "3a", 0, 0, 0.6066], ["Se", "3a", 0, 0, 0.8146]], "relaxed_in": "r²SCAN+rVV10", "starting_structure": "a guess, made by putting other elements into a structure that a learned potential had relaxed, and scaling its cell"}, "values": {"electron_mass_mₑ": 0.35, "electron_masses_by_direction_mₑ": {"in the ab plane": 0.27, "along c": 0.87}, "electron_density_of_states_mass_mₑ": 0.36, "effective_density_of_conduction_states_at_300_K_per_cm3": 5.5e+18, "conduction_bottom_at": "zone-boundary point k = (0, 0, 1.5)", "distance_to_the_next_conduction_band_eV": 0.79, "hole_mass_mₑ": 0.71, "hole_masses_by_direction_mₑ": {"in the ab plane": 1.0, "along c": 0.45}, "hole_density_of_states_mass_mₑ": 1.2, "effective_density_of_valence_states_at_300_K_per_cm3": 3.2e+19, "valence_top_at": "zone-boundary point k = (0, 0, 1.5)", "distance_to_the_next_valence_band_eV": 0.43}, "ground_state": {"method": "r²SCAN+rVV10", "program": "dft", "energy_above_hull_meV_per_atom": 37, "magnetic_order": "none"}, "notes_on_the_results": {"notes": ["Spin–orbit coupling, which is left out, takes much of HSE06's gap, so the real masses may be far from these, and even several times lighter."]}, "run_times": {"this_property": ["r²SCAN+rVV10 single point with band energies, 5 runs (5 atoms, 100 k-points): from 14 s (bands at 1 k-point) to 34 s (bands at 181 k-points) on 4 vCPUs, summing to 96 s.", "r²SCAN+rVV10 single point with band energies, 2 runs (5 atoms, 100 k-points, bands at 320 k-points): 10 to 11 s each on 16 vCPUs (Intel Xeon).", "BoltzTraP2, band interpolation and Boltzmann transport (5 atoms, 2 bands, 418 irreducible k-points): 16 s on 4 vCPUs (Intel Xeon).", "Together these used 13 vCPU-minutes."]}}